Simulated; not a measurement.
{"formula": "LaNi5P2", "space_group": "Immm", "property": "orbital make-up of the electronic states", "method": {"name": "r²SCAN, with Löwdin's projections of the states", "program": "our DFT code", "known_error": "In our tests on 61 crystals, our DFT code and VASP agreed within 0.05 eV on a centre and 1 point on a share nine times in ten, but another choice of orbitals often changes a share by 10 to 60% of itself, and typically moves a centre by 0.1 eV, or by 0.3 for an early metal's d and 0.7 for a metal's p."}, "notes": ["Our DFT code projects the states on free atoms' orbitals, made orthogonal by Löwdin's method, and our own script averages over energy, so counts and shares are approximate.", "A shell's centre is the mean energy of the middle 80% of its filled states, over all its element's atoms, and its marks are the means around their 10% and 90% points. Its count includes its share of the bonds, so a formally empty shell has one too.", "Energies are from the Fermi level, and states are counted down to −12 eV, or −17 for La 5d and P 3p. A shell may have gaps between its marks, so its centre is a mean and needn't be a level. Weight in a distant band can pull a mark far out, and the centre too.", "Densities of states are of both spins, and are converged to about 5%, except beside narrow peaks and in dips. Those at the Fermi level are averaged over about 0.1 eV, so beside a steep edge they take in its tail.", "The rest of the states lies in shells that aren't named, such as most elements' outer s, or in no orbital, as between the atoms. Most metals' empty p shells aren't projected on, so their neighbours' counts and shares take in part of that weight.", "The d shell of La is wide enough to take in part of the neighbours' states, so its weight in the filled states and at the Fermi level can be too high.", "The f shell of La is empty in the free atom, so its count is mixed in from other states, and its weight in the filled states and at the Fermi level depends much on the projection."], "values": {"filled_shells": {"La 5d": {"electrons_per_atom": 2.4, "centre_eV": -3.1, "lower_mark_eV": null, "upper_mark_eV": -0.6}, "La 4f": {"electrons_per_atom": 0.2, "centre_eV": -2.18, "lower_mark_eV": -5.4, "upper_mark_eV": -0.4}, "Ni 3d": {"electrons_per_atom": 8.8, "centre_eV": -2.16, "lower_mark_eV": -4.0, "upper_mark_eV": -0.9}, "P 3p": {"electrons_per_atom": 3.8, "centre_eV": -5.25, "lower_mark_eV": -7.0, "upper_mark_eV": -1.7}}, "states_at_the_fermi_level_per_eV_per_atom": 0.71, "mean_states_per_eV_per_atom_in_ranges_from_the_fermi_level": {"−1.5 to 0 eV": 1.18, "−0.3 to 0 eV": 0.83, "0 to 0.3 eV": 0.69, "0 to 1.5 eV": 0.47}, "shares_at_the_fermi_level_percent": {"Ni 3d": 67, "P 3p": 15, "La 5d": 8, "La 4f": 1, "the rest": 9}, "states_at_the_fermi_level_per_eV_per_atom_of_its_element": {"La 5d": 0.45, "La 4f": 0.069, "Ni 3d": 0.76, "P 3p": 0.43}}, "structure": {"cell": {"a": 3.746, "b": 6.393, "c": 9.032}, "sites": [["La", "2a", 0, 0, 0], ["Ni", "2d", 0.5, 0, 0.5], ["Ni", "8l", 0, 0.1874, 0.3415], ["P", "4j", 0.5, 0, 0.262]], "relaxed_in": "r²SCAN", "starting_structure": "a calculated one from the Alexandria database"}, "ground_state": {"method": "r²SCAN", "program": "our DFT code", "energy_above_hull_meV_per_atom": 23, "magnetic_order": "none"}, "notes_on_the_results": {"notes": ["Part of La 5d lies far down, among the s bands, which pull its lower mark down to −8.7 eV, so that isn't given as a value.", "Within 1.5 eV of the Fermi level the density of states, per eV and atom and averaged over about 0.1 eV, is highest (2.55) at −1.45 eV. Within 1.5 eV of the Fermi level it is lowest (0.30) at the upper end of that range."]}, "run_times": {"this_property": ["Our DFT code, r²SCAN single point with density of states (8 atoms, 11×11×11 k-mesh, 20×20×20 k-mesh for the density of states): 54 s on 16 vCPUs (AMD EPYC)."]}}